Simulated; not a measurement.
{"formula": "Rb2KRhF6", "space_group": "I4/m", "property": "electric field gradients and quadrupole couplings", "method": {"name": "r²SCAN", "program": "dft", "known_error": "In our tests on 74 crystals, 83 quadrupole couplings of various elements lay typically 10% from the measured ones, and within 25% four times in five, though small ones can be far off."}, "notes": ["The gradients are for atoms at rest. Vzz is the tensor's principal value of largest size. A coupling is the size of eQVzz/h, for the isotope's tabulated quadrupole moment Q (Stone, IAEA, INDC(NDS)-0833, 2021). A site's number counts its element's sites in the structure's order.", "The remaining notes are on the crystal's structure and ground state.", "In our tests on compounds of Rh, Ir, Pd, Pt or Au with oxygen or a halogen, the gap in r²SCAN was typically 30 to 50% narrower than HSE06's, which may itself be too wide."], "structure": {"cell": {"a": 6.253, "c": 8.983}, "sites": [["Rb", "4d", 0, 0.5, 0.25], ["K", "2a", 0, 0, 0], ["Rh", "2b", 0, 0, 0.5], ["F", "4e", 0, 0, 0.2789], ["F", "8h", 0.2371, 0.3225, 0]], "relaxed_in": "r²SCAN", "starting_structure": "a calculated one from the Alexandria database"}, "values": {"sites": {"Rb": {"Vzz_1e21_V_per_m2": -2.28, "asymmetry": 0.0, "isotope": "87Rb", "quadrupole_coupling_size_MHz": 7.37, "highest_NQR_line_MHz": 3.69}, "K": {"Vzz_1e21_V_per_m2": 0.2, "asymmetry": 0.0, "Vzz_axis": "along c (towards a neighbouring F)", "isotope": "39K", "quadrupole_coupling_size_MHz": 0.296, "highest_NQR_line_MHz": 0.148}, "Rh": {"Vzz_1e21_V_per_m2": 0.38, "asymmetry": 0.0}, "F1": {"Vzz_1e21_V_per_m2": 13.2, "asymmetry": 0.0}, "F2": {"Vzz_1e21_V_per_m2": 13.5, "asymmetry": 0.03}}}, "ground_state": {"method": "r²SCAN", "program": "dft", "energy_above_hull_meV_per_atom": 0, "magnetic_order": "none"}, "run_times": {"this_property": ["r²SCAN single point with electric field gradients (10 atoms, 6×6×6 k-mesh): 8 s on 4 vCPUs (Intel Xeon)."]}}